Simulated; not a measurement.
{"formula": "C13H11BF2N2O", "space_group": "P-1", "property": "effective masses", "method": {"name": "r²SCAN+rVV10 without spin–orbit coupling or phonons, as the bare bands' conductivity masses, averaged over each edge's carriers at 300 K", "program": "The DFT code and BoltzTraP2 26.3.1"}, "notes": ["A carrier's mass is the harmonic mean over directions.", "The distance to the next band is the least at one k-point, among the states within 0.1 eV of the edge.", "A density-of-states mass gives the effective density of states at 300 K, and can lie under the conductivity mass where a band isn't parabolic.", "Values are capped at 50 mₑ. A heavier mass is only rough, and the interpolation's noise can make it far too light.", "Coordinates of k are in the reciprocal axes of the conventional cell.", "The remaining notes are on the crystal's structure and ground state.", "In a crystal of molecules, the gap in r²SCAN+rVV10 was typically 35 to 45% narrower than by G₀W₀ in our tests."], "values": {"electron_mass_mₑ": 22, "electron_masses_by_direction_mₑ": {"at 10° from a": 8.8, "at 13° from c": "over 50", "at 10° from the normal to the ac plane": "over 50"}, "electron_density_of_states_mass_mₑ": 14, "effective_density_of_conduction_states_at_300_K_per_cm3": 1.3e+21, "conduction_bottom_at": "zone-boundary point k = (0.5, 0.5, 0)", "distance_to_the_next_conduction_band_eV": 0.01, "hole_mass_mₑ": 6.0, "hole_masses_by_direction_mₑ": {"at 5° from [1−11]": 2.5, "at 17° from [110]": 14, "at 3° from [1−1−1]": "over 50"}, "hole_density_of_states_mass_mₑ": 7.9, "effective_density_of_valence_states_at_300_K_per_cm3": 5.6e+20, "valence_top_at": "zone-boundary point k = (0, 0.5, 0.5)", "distance_to_the_next_valence_band_eV": 0.06}, "structure": {"cell": {"a": 8.6, "b": 8.523, "c": 9.126, "alpha": 64.11, "beta": 89.04, "gamma": 72.31}, "sites": [["C", "2i", 0.0425, 0.2646, 0.0526], ["C", "2i", 0.0963, 0.2912, 0.4354], ["C", "2i", 0.1544, 0.2757, 0.2908], ["C", "2i", 0.1523, 0.0789, 0.0717], ["C", "2i", 0.153, 0.9153, 0.2051], ["C", "2i", 0.182, 0.293, 0.5607], ["C", "2i", 0.2576, 0.7495, 0.2159], ["C", "2i", 0.3113, 0.2674, 0.2427], ["C", "2i", 0.3477, 0.2768, 0.5804], ["C", "2i", 0.3452, 0.9228, 0.9643], ["C", "2i", 0.357, 0.7524, 0.0934], ["C", "2i", 0.4476, 0.2593, 0.327], ["C", "2i", 0.4661, 0.2607, 0.4785], ["H", "2i", 0.0822, 0.7068, 0], ["H", "2i", 0.0748, 0.9185, 0.2987], ["H", "2i", 0.0903, 0.3698, 0.9653], ["H", "2i", 0.1125, 0.303, 0.6583], ["H", "2i", 0.2617, 0.6201, 0.3193], ["H", "2i", 0.3269, 0.2658, 0.125], ["H", "2i", 0.3868, 0.278, 0.6925], ["H", "2i", 0.4194, 0.9328, 0.8651], ["H", "2i", 0.4426, 0.6264, 0.0986], ["H", "2i", 0.4115, 0.7506, 0.4807], ["H", "2i", 0.442, 0.75, 0.7323], ["B", "2i", 0.1237, 0.7138, 0.7043], ["O", "2i", 0.0605, 0.6949, 0.5631], ["N", "2i", 0.0295, 0.2758, 0.2062], ["N", "2i", 0.2463, 0.0835, 0.9531], ["F", "2i", 0.1661, 0.8734, 0.6478], ["F", "2i", 0.2593, 0.5613, 0.7999]], "relaxed_in": "r²SCAN+rVV10", "starting_structure": "a measured one from the Crystallography Open Database"}, "ground_state": {"method": "r²SCAN+rVV10", "program": "dft", "energy_above_hull_meV_per_atom": 226, "magnetic_order": "none"}, "notes_on_the_results": {"notes": ["Electrons, whose edge lies at the zone-boundary point k = (0.5, 0.5, 0): 8.85 mₑ at 10° from a, 55 at 13° from c and 180 at 10° from the normal to the ac plane, with a harmonic mean of 21.9. Their density-of-states mass, with all bands and valleys, is 14.0 mₑ. At the edge's own wavevector, the next band lies 0.18 eV higher. Among the states within 0.1 eV of the edge, that vertical distance falls to about 0.01 eV.", "Holes, whose edge lies at the zone-boundary point k = (0, 0.5, 0.5): 2.45 mₑ at 5° from [1−11], 13.5 at 17° from [110] and 51 at 3° from [1−1−1], with a harmonic mean of 5.99. Their density-of-states mass, with all bands and valleys, is 7.93 mₑ. At the edge's own wavevector, the next band lies 0.36 eV lower. Among the states within 0.1 eV of the edge, that vertical distance falls to about 0.06 eV.", "The remaining notes are on the crystal's structure and ground state.", "Its volume ends 7% smaller and its cell's b ends 6% shorter than in the measured structure from which it began. The calculation leaves out thermal and zero-point expansion."], "on_the_method": {"known_error": "We have no test on crystals of molecules or on bands as narrow as its electrons' and holes', whose masses depend strongly on the functional, and whose real carriers often hop as small polarons."}}, "run_times": {"this_property": ["r²SCAN+rVV10 single point with band energies, 5 runs (60 atoms, 3×3×3 k-mesh): from 17 s (bands at 51 k-points) to 48 s (bands at 320 k-points) on 16 vCPUs (AMD EPYC), summing to 2.8 min.", "BoltzTraP2, band interpolation and Boltzmann transport (60 atoms, 6 bands, 486 irreducible k-points): 4 s on 4 vCPUs (AMD EPYC).", "Together these used 46 vCPU-minutes."]}}